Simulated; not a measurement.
{"formula": "NaLaTiO4", "space_group": "P4/nmm", "property": "Seebeck coefficient against doping and temperature", "of": {"carriers": "electrons"}, "method": {"name": "Boltzmann equation at a constant relaxation time, on r²SCAN's bands with spin–orbit coupling", "program": "The DFT code and BoltzTraP2 26.3.1", "known_error": "In our only tests with gaps over 1 eV in r²SCAN, on three oxides and TiCoSb, whose gaps reach 2.2 eV, it fell short of all 14 measured coefficients, typically by a third. Our checks add no k-points between the lines that a note describes, so a value can occasionally be off by several times what they show, above all where many bands cross near an edge, as in a supercell."}, "notes": ["Each mass is that of one parabolic band with as many electrons and the same conductivity or Seebeck coefficient.", "While one sign of carrier conducts, the coefficient depends on how the relaxation time changes with energy, and not on its length. The second set of values has scattering in proportion to the density of states, which in doped crystals missed measurements by more, nearly always falling short, and sometimes had the wrong sign.", "The highest power factor is sought among the dopings of 10¹⁷ to 10²¹ per cm³ that give the coefficient the carriers' own sign, and leave the Fermi level within 0.5 eV of the gap.", "Doping only moves the Fermi level in the static crystal's bands, which is crude at 10²¹ per cm³. Phonon drag and polarons are left out, and whether the crystal can be so doped or so heated isn't calculated.", "The remaining notes are on the crystal's structure and ground state.", "In a wide-gap oxide of Ti, V, Nb, Ta, Mo or W, the gap in r²SCAN is typically 0 to 15% below the measured edge of absorption, by our tests."], "caution": "Some of these results are doubtful; see the notes after them.", "values": {"net_doping_per_cm3": [1e+18, 1e+19, 1e+20, 1e+21], "seebeck_coefficient_microvolt_per_K": {"300 K": [-567, -369, -172, -28], "600 K": [-627, -429, -231, -56], "900 K": [-662, -464, -266, -81]}, "seebeck_coefficient_with_scattering_by_density_of_states_microvolt_per_K": {"300 K": [-564, -365, -168, -22], "600 K": [-620, -422, -223, -45], "900 K": [-652, -454, -255, -65]}, "seebeck_coefficient_by_axis_microvolt_per_K": {"a": {"300 K": [-567, -369, -172, -28], "600 K": [-627, -429, -231, -56], "900 K": [-662, -464, -266, -81]}, "c": {"300 K": [null, null, null, null], "600 K": [null, null, null, null], "900 K": [null, null, null, null]}}, "conductivity_over_relaxation_time_1e18_per_ohm_m_s": {"300 K": [0.03, 0.3, 3.0, 26], "600 K": [0.029, 0.29, 2.9, 25], "900 K": [0.028, 0.28, 2.7, 24]}, "conductivity_over_relaxation_time_by_axis_1e18_per_ohm_m_s": {"a": {"300 K": [0.045, 0.45, 4.5, 38], "600 K": [0.043, 0.43, 4.3, 38], "900 K": [0.042, 0.42, 4.1, 37]}, "c": {"300 K": [null, null, null, null], "600 K": [null, null, null, null], "900 K": [null, null, null, null]}}, "fermi_level_above_the_conduction_band_bottom_eV": {"300 K": [-0.12, -0.06, 0.01, 0.24], "600 K": [-0.27, -0.15, -0.02, 0.23], "900 K": [-0.44, -0.27, -0.08, 0.23]}, "conductivity_mass_in_electron_masses": {"300 K": [0.93, 0.93, 0.94, 1.1], "600 K": [0.97, 0.97, 0.98, 1.1], "900 K": [1.0, 1.0, 1.0, 1.2]}, "seebeck_mass_in_electron_masses": {"300 K": [1.8, 1.8, 1.6, 0.93], "600 K": [1.4, 1.4, 1.3, 0.94], "900 K": [1.2, 1.2, 1.2, 0.94]}, "highest_power_factor_over_relaxation_time_1e10_W_per_m_K2_s": {"300 K": 8.9, "600 K": 17, "900 K": 24}, "doping_at_that_power_factor_per_cm3": {"300 K": 1e+20, "600 K": 2e+20, "900 K": 3e+20}, "seebeck_coefficient_at_that_power_factor_microvolt_per_K": {"300 K": -169, "600 K": -173, "900 K": -172}, "gap_of_these_bands_eV": 3.02}, "structure": {"origin_choice": 2, "cell": {"a": 3.756, "c": 13.123}, "sites": [["Na", "2c", 0.25, 0.25, 0.0832], ["La", "2c", 0.25, 0.25, 0.3898], ["Ti", "2c", 0.25, 0.25, 0.777], ["O", "2c", 0.25, 0.25, 0.5709], ["O", "2c", 0.25, 0.25, 0.9094], ["O", "4f", 0.75, 0.25, 0.2593]], "relaxed_in": "r²SCAN", "starting_structure": "a calculated one from the Materials Project"}, "ground_state": {"method": "r²SCAN", "program": "dft", "energy_above_hull_meV_per_atom": 2, "magnetic_order": "none"}, "notes_on_the_results": {"notes": ["The bands have a gap of 3.02 eV, against a gap of 3.02 eV without spin–orbit coupling. r²SCAN puts empty f bands too low and filled ones too high, so these results would be unreliable if the narrow f bands of La lay near a band edge, which this calculation doesn't tell.", "The sums count the calculated bands' states within 1.2 eV of the band edges, with BoltzTraP2's limit on the Fermi function's argument (fd._FD_XMAX) set to 60. For the second set, our script finds the mean squared velocity at each energy in bins of 0.005 meV, on up to eight randomly shifted k-meshes.", "BoltzTraP2 interpolated the bands from 495 k-points that symmetry leaves distinct, and misses further points near the edges by about 1 meV. The crystal's lattice planes lie up to 13.1 Å apart, so each k-point near a band edge was put on a line of 16 across the zone, at right angles to those planes. As a check, the sums were repeated with lines of half as many, and with a Fourier series that is smoother from one line to the next, each time with other random shifts. That changes the given tables of Seebeck coefficients and conductivities by 5% or less, with a coefficient's size taken as at least 86 μV/K and at most 500. Any that it changes by over 5%, or doesn't give, is null, as is an axis's coefficient wherever its conductivity is. So is any mass or power factor that rests on one, or itself changes by over 10%, or whose best doping isn't settled.", "The values without an axis are for grains of all orientations side by side. It can conduct under 5% as well along c as it does at best, so the coefficient there is of little use."]}, "run_times": {"this_property": ["r²SCAN+SOC single point with band energies, 3 runs (14 atoms, 50 k-points): from 9 s (bands at 24 k-points) to 21 s (bands at 112 k-points) on 16 vCPUs (AMD EPYC), summing to 40 s.", "r²SCAN+SOC single point with band energies, 2 runs (14 atoms, 50 k-points): 95 s (bands at 183 k-points) and 2.0 min (bands at 184 k-points) on 16 vCPUs (Intel Xeon).", "BoltzTraP2, band interpolation and Boltzmann transport, 3 runs (14 atoms, 13 bands): from 31 s (272 irreducible k-points) to 38 s (495 irreducible k-points) on 4 vCPUs (Intel Xeon), summing to 1.8 min.", "Together these used 75 vCPU-minutes."]}}